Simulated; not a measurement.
{"formula": "Ba3SbN", "space_group": "P6_3/mmc", "property": "point defect", "of": {"defect": "S on N's site"}, "method": {"name": "HSE06 supercell at one k-point, with the atoms held where r²SCAN+rVV10 left them after a search in PBEsol, and corrected for its size", "program": "VASP 6.6.1, with our DFT code for the band gap and the permittivities, and pydefect 0.10.1 for the correction"}, "notes": ["Charges from +1 to −1 were calculated, in a supercell of 50 atoms whose images lie 10.0 Å apart. There, at one mean-value k-point, away from Γ, VASP relaxed ten defect structures with PBEsol, and then, with r²SCAN+rVV10, the best at each charge that the defect held. A relaxation stops, often at its first step in the second functional, once it is predicted to gain under 4 meV more in the first or 8 meV in the second, and that gain is counted. One that runs out of steps may have up to 50 meV left. The size correction (after Kumagai and Oba) uses a static permittivity of 25 to 49 by axis.", "Only the nearest neighbours are listed, so longer bonds may be left out.", "A shallow level's depth isn't the hybrid's own, since the model takes its mass and permittivity from the study in r²SCAN.", "The remaining notes are on the crystal's structure and ground state.", "Without spin–orbit coupling, a narrow gap in r²SCAN+rVV10 of a compound of Sb, Te, Hg or Tl can be too wide as well as too narrow."], "caution": "Some of these results are doubtful; see the notes after them.", "values": {"host_band_gap_eV": 1.43, "stable_charges": [1, 0], "transition_levels": [{"charges": "+1/0", "above_valence_band_eV": 1.43, "below_conduction_band_eV": 0.0, "kind": "shallow donor"}]}, "structure": {"cell": {"a": 7.529, "c": 6.627}, "sites": [["Ba", "6h", 0.8396, 0.6792, 0.25], ["Sb", "2c", "1/3", "2/3", 0.25], ["N", "2a", 0, 0, 0]], "relaxed_in": "r²SCAN+rVV10", "starting_structure": "a calculated one from the Materials Project"}, "ground_state": {"method": "r²SCAN+rVV10", "program": "our DFT code", "energy_above_hull_meV_per_atom": 0, "magnetic_order": "none"}, "notes_on_the_results": {"notes": ["VASP then ran HSE06 on two of the defect's structures and on the perfect cell, with the atoms held. Those are the states that were stable in r²SCAN or might become so, and the hybrid hasn't tested any other charge. The valence-band top is the perfect cell's highest level, moved by r²SCAN's step from its k-point to the true top, and the gap of 1.4 eV is HSE06's by our DFT code. These values leave out spin–orbit coupling, which narrows the ground state's gap by 0.09 eV.", "As the Fermi level rises through the gap, the defect's charge goes from +1 to 0. (+1/0) is shallow: no deeper state of its electron was found, and a hydrogen-like model with a calculated band mass of 0.36 free-electron masses binds it by under 0.01 eV. No negative state was found to be stable in the gap.", "Counting from the valence-band top, the study from r²SCAN+rVV10's energies, in the same gap, has (+1/0) shallow, under 0.01 eV from the conduction-band bottom by a hydrogen-like model.", "At a charge of +1, it has 6 Ba at 2.96 Å and 2 N at 3.40 Å, where N had 6 Ba at 2.67 Å and 2 N at 3.31 Å.", "In HSE06 some of the charge is in a band at a charge of 0, so that state is left out.", "At a charge of −1 the extra electrons spread widely from each of the search's usual starting structures that settled in PBEsol, whose conduction band lies too low. So four distorted starting structures were relaxed again at a k-point where that band lies 0.32 eV higher. None gave a settled structure with those electrons localised in the gap. A DX centre isn't ruled out.", "These further numbers aren't settled. A state at a charge of 0 isn't counted, since some of the charge is in a band. If it is counted, then by HSE06's own states, at +1 and 0, (+1/0) lies 0.06 eV inside the conduction band. The energy of so spread an electron depends on the cell. At its one k-point, the perfect crystal's lowest empty level lies 0.23 eV above the conduction-band bottom, and the electron gains up to 0.08 eV by exchange with itself.", "The remaining notes are on the crystal's structure and ground state.", "Learned potentials relaxed some other structures of this formula and put them higher, and DFT didn't calculate them, so one may still be lower."], "on_the_method": {"known_error": "Twenty donors' levels were 0.13 eV from measured ones on average, but the eight deeper than 0.1 eV were 0.3 off and the worst 1.2."}}, "run_times": {"this_property": ["Our DFT code, r²SCAN single point, 2 runs (10 atoms): 8 s (36 k-points) and 11 s (150 k-points) on 4 vCPUs.", "Our DFT code, r²SCAN single point with band energies, 2 runs (10 atoms, 36 k-points): 10 s (bands at 3 k-points) and 16 s (bands at 40 k-points) on 4 vCPUs (AMD EPYC).", "Our DFT code, HSE06 single point with band energies (10 atoms, 4×4×4 k-mesh, bands at 2 k-points): 89 s on 16 vCPUs (AMD EPYC).", "Our DFT code, r²SCAN single point with band energies (10 atoms, 80 k-points, bands at 4 k-points): 9 s on 4 vCPUs (AMD EPYC).", "Our DFT code, r²SCAN DFPT Γ-point phonons, permittivity and Born charges with their ground state (10 atoms, 80 k-points, 252-point k-mesh for the density and further k-points of its own for the field's response): 62 s on 16 vCPUs (AMD EPYC).", "pydefect, finite-size charge corrections, 10 runs: 2 to 3 s each on 4 vCPUs (AMD EPYC), summing to 21 s.", "Its runs, timed or not, include those on the perfect crystal, and the semilocal search for the defect's structures."]}}